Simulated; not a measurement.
{"formula": "MoMn2", "space_group": "P6_3/mmc", "property": "Bader charges", "method": {"name": "r²SCAN, with Bader's analysis of the density", "program": "our DFT code", "known_error": "In our tests on over 100 crystals, our DFT code's and VASP's mean charges of an element differed by 0.01 e in the median, and by about 0.3 e at most, in perchlorates, where our DFT code's match a calculation with all the electrons."}, "notes": ["Sites are numbered by element in the order of the structure's list, and are given only where an element's atoms differ by 0.05 e or more.", "A Bader charge is not an oxidation state: in a salt it's usually smaller, and in an alloy it also counts how the atoms share the space.", "Our own script averages the atoms' charges, and gives any maximum of the density on a bond between two like atoms of a non-metal or metalloid to those atoms.", "Electrons between the atoms, as in an electride, count as an atom's unless the density has a maximum there.", "The remaining notes are on the crystal's structure and ground state.", "r²SCAN can give a metal moments that are too large, or that the real one lacks, and can choose the wrong order."], "caution": "The crystal's structure or ground state is in some doubt; see the notes after the results.", "structure": {"cell": {"a": 4.901, "c": 7.805}, "sites": [["Mo", "4f", "1/3", "2/3", 0.0742], ["Mn", "2a", 0, 0, 0], ["Mn", "6h", 0.8269, 0.6538, 0.25]], "relaxed_in": "r²SCAN", "starting_structure": "a calculated one from the Open Quantum Materials Database"}, "values": {"mean_charges_e": {"Mo": 0.13, "Mn": -0.07}, "charges_of_unlike_sites_e": {"Mn1": -0.15, "Mn2": -0.04}, "mean_basin_volumes_Å3": {"Mo": 16.5, "Mn": 12.1}}, "ground_state": {"method": "r²SCAN", "program": "our DFT code", "energy_above_hull_meV_per_atom": 99, "magnetic_order": "antiferromagnetic"}, "notes_on_the_results": {"notes": ["The remaining notes are on the crystal's structure and ground state.", "A non-collinear magnetic order, of which none was calculated, is likely to be lower.", "In its magnetic order, a distortion strains the crystal by up to 0.5% and shifts atoms by up to 0.05 Å, which is averaged out in the structure that is given."]}, "run_times": {"this_property": ["Our DFT code, r²SCAN single point with Bader charges (24 atoms, 280 k-points, spin-polarised): 92 s on 16 vCPUs (AMD EPYC)."]}}